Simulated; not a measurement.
{"formula": "BaZnO2", "space_group": "Pna2_1", "property": "Raman spectrum", "method": {"name": "harmonic modes at Γ, from force constants, Born charges and Raman tensors by perturbation theory in r²SCAN, with Placzek's formula for a powder's areas at 532 nm and 300 K, off resonance", "program": "The DFT code, with our own scripts for the modes, their symmetries and their areas", "known_error": "In our tests on 40 insulators, half of 110 measured Raman lines were met within 1.4%, and nine in ten within 7%; the line of largest area was the one that is measured strongest in 8 of 10 crystals (whose spectra we took from memory), and no efficiency was set against a measured one."}, "notes": ["Strongest means of largest area. Widths aren't calculated, and a narrow line may stand taller.", "A mode whose frequency is imaginary or zero has no Raman strength.", "Only a few kinds of bond are examined in naming a mode's motion, so it may also stretch others.", "Polar modes are given at their transverse frequencies, with only the Raman area that is scattered within about 15 cm⁻¹ of those. Their longitudinal and oblique waves scatter at other frequencies, and are left out of the lines, the total and the shares.", "A negative frequency is an imaginary one.", "Stability away from Γ wasn't calculated.", "The remaining notes are on the crystal's structure and ground state.", "The gap in r²SCAN is typically 20 to 30% too narrow, by our tests."], "caution": "Some of these results are doubtful; see the notes after them.", "structure": {"cell": {"a": 6.34, "b": 7.34, "c": 5.863}, "sites": [["Ba", "4a", 0.1419, 0.1114, 0], ["Zn", "4a", 0.0762, 0.633, 0.0057], ["O", "4a", 0.0027, 0.4168, 0.8245], ["O", "4a", 0.1166, 0.1587, 0.4446]], "relaxed_in": "r²SCAN", "starting_structure": "a calculated one from the Alexandria database"}, "values": {"lines_allowed_by_symmetry": 45, "strongest_line_cm-1": 58, "strongest_line_percent_of_area": 10, "strongest_line_efficiency_1e-9_per_cm_per_sr": 51, "total_efficiency_1e-9_per_cm_per_sr": 500, "lines": [{"frequency_cm-1": -15, "symmetry": "A2", "area_percent_of_strongest": null, "kinetic_energy_and_motion": "Ba 68%, Zn 17%, O 15%"}, {"frequency_cm-1": 50, "symmetry": "B1", "area_percent_of_strongest": 9, "kinetic_energy_and_motion": "Ba 67%, Zn 18%, O 15%"}, {"frequency_cm-1": 55, "symmetry": "A1", "area_percent_of_strongest": 99, "kinetic_energy_and_motion": "Ba 77%"}, {"frequency_cm-1": 58, "symmetry": "A1", "area_percent_of_strongest": 100, "kinetic_energy_and_motion": "Ba 81%, O 15%"}, {"frequency_cm-1": 71, "symmetry": "A2", "area_percent_of_strongest": 24, "kinetic_energy_and_motion": "Ba 94%"}, {"frequency_cm-1": 89, "symmetry": "B1", "area_percent_of_strongest": "<1", "kinetic_energy_and_motion": "Ba 78%, Zn 16%"}, {"frequency_cm-1": 97, "symmetry": "B2", "area_percent_of_strongest": 13, "kinetic_energy_and_motion": "Ba 82%"}, {"frequency_cm-1": 99, "symmetry": "B2", "area_percent_of_strongest": "<1", "kinetic_energy_and_motion": "Ba 89%"}, {"frequency_cm-1": 107, "symmetry": "A2", "area_percent_of_strongest": 13, "kinetic_energy_and_motion": "Ba 60%, Zn 21%, O 18%"}, {"frequency_cm-1": 126, "symmetry": "A1", "area_percent_of_strongest": 6, "kinetic_energy_and_motion": "Zn 82%"}, {"frequency_cm-1": 131, "symmetry": "A1", "area_percent_of_strongest": 31, "kinetic_energy_and_motion": "Zn 49%, Ba 39%"}, {"frequency_cm-1": 133, "symmetry": "B2", "area_percent_of_strongest": 5, "kinetic_energy_and_motion": "Zn 47%, Ba 42%"}, {"frequency_cm-1": 136, "symmetry": "A2", "area_percent_of_strongest": 3, "kinetic_energy_and_motion": "Zn 66%, Ba 25%"}, {"frequency_cm-1": 137, "symmetry": "B1", "area_percent_of_strongest": 4, "kinetic_energy_and_motion": "Zn 53%, Ba 39%"}, {"frequency_cm-1": 162, "symmetry": "B1", "area_percent_of_strongest": "<1", "kinetic_energy_and_motion": "Zn 67%, Ba 23%"}, {"frequency_cm-1": 166, "symmetry": "A2", "area_percent_of_strongest": 54, "kinetic_energy_and_motion": "Zn 49%, Ba 31%, O 21%"}, {"frequency_cm-1": 189, "symmetry": "A1", "area_percent_of_strongest": 47, "kinetic_energy_and_motion": "Zn 51%, O 27%, Ba 22%"}, {"frequency_cm-1": 190, "symmetry": "B1", "area_percent_of_strongest": 4, "kinetic_energy_and_motion": "Zn 41%, O 36%, Ba 23%"}, {"frequency_cm-1": 193, "symmetry": "B2", "area_percent_of_strongest": 7, "kinetic_energy_and_motion": "Zn 69%, O 20%"}, {"frequency_cm-1": 203, "symmetry": "A2", "area_percent_of_strongest": 55, "kinetic_energy_and_motion": "Zn 51%, O 47%"}, {"frequency_cm-1": 205, "symmetry": "B2", "area_percent_of_strongest": 2, "kinetic_energy_and_motion": "Zn 81%"}, {"frequency_cm-1": 219, "symmetry": "A1", "area_percent_of_strongest": 75, "kinetic_energy_and_motion": "O 63%, Zn 33%"}, {"frequency_cm-1": 223, "symmetry": "A2", "area_percent_of_strongest": 46, "kinetic_energy_and_motion": "Zn 55%, O 36%"}, {"frequency_cm-1": 238, "symmetry": "B2", "area_percent_of_strongest": 33, "kinetic_energy_and_motion": "O 89%"}, {"frequency_cm-1": 245, "symmetry": "B1", "area_percent_of_strongest": 34, "kinetic_energy_and_motion": "O 83%"}, {"frequency_cm-1": 264, "symmetry": "A1", "area_percent_of_strongest": 90, "kinetic_energy_and_motion": "O 90%"}, {"frequency_cm-1": 271, "symmetry": "B1", "area_percent_of_strongest": 19, "kinetic_energy_and_motion": "O 65%, Zn 30%"}, {"frequency_cm-1": 283, "symmetry": "A2", "area_percent_of_strongest": 17, "kinetic_energy_and_motion": "O 79%"}, {"frequency_cm-1": 301, "symmetry": "A1", "area_percent_of_strongest": 19, "kinetic_energy_and_motion": "O 74%, Zn 26%"}, {"frequency_cm-1": 305, "symmetry": "B2", "area_percent_of_strongest": 3, "kinetic_energy_and_motion": "O 88%"}, {"frequency_cm-1": 309, "symmetry": "A2", "area_percent_of_strongest": 27, "kinetic_energy_and_motion": "O 93%"}, {"frequency_cm-1": 318, "symmetry": "B1", "area_percent_of_strongest": 11, "kinetic_energy_and_motion": "O 83%"}, {"frequency_cm-1": 330, "symmetry": "B2", "area_percent_of_strongest": 8, "kinetic_energy_and_motion": "O 67%, Zn 33%; stretches Zn–O"}, {"frequency_cm-1": 361, "symmetry": "A1", "area_percent_of_strongest": 35, "kinetic_energy_and_motion": "O 99%"}, {"frequency_cm-1": 365, "symmetry": "B2", "area_percent_of_strongest": "<1", "kinetic_energy_and_motion": "O 96%"}, {"frequency_cm-1": 385, "symmetry": "A2", "area_percent_of_strongest": 54, "kinetic_energy_and_motion": "O 89%"}, {"frequency_cm-1": 395, "symmetry": "B1", "area_percent_of_strongest": 2, "kinetic_energy_and_motion": "O 92%"}, {"frequency_cm-1": 441, "symmetry": "A1", "area_percent_of_strongest": 4, "kinetic_energy_and_motion": "O 92%; stretches Zn–O"}, {"frequency_cm-1": 464, "symmetry": "B1", "area_percent_of_strongest": 3, "kinetic_energy_and_motion": "O 93%; stretches Zn–O"}, {"frequency_cm-1": 469, "symmetry": "B2", "area_percent_of_strongest": 5, "kinetic_energy_and_motion": "O 95%; stretches Zn–O"}, {"frequency_cm-1": 497, "symmetry": "A2", "area_percent_of_strongest": "<1", "kinetic_energy_and_motion": "O 92%; stretches Zn–O"}, {"frequency_cm-1": 515, "symmetry": "A1", "area_percent_of_strongest": 1, "kinetic_energy_and_motion": "O 92%; stretches Zn–O"}, {"frequency_cm-1": 534, "symmetry": "A2", "area_percent_of_strongest": 9, "kinetic_energy_and_motion": "O 97%; stretches Zn–O"}, {"frequency_cm-1": 587, "symmetry": "B1", "area_percent_of_strongest": "<1", "kinetic_energy_and_motion": "O 96%; stretches Zn–O"}, {"frequency_cm-1": 592, "symmetry": "B2", "area_percent_of_strongest": "<1", "kinetic_energy_and_motion": "O 99%; stretches Zn–O"}], "optical_modes_by_where_symmetry_allows_them": {"Raman": "12A2", "Raman and infrared": "11A1 + 11B1 + 11B2"}, "mean_electronic_permittivity": 3.9}, "ground_state": {"method": "r²SCAN", "program": "dft", "energy_above_hull_meV_per_atom": 79, "magnetic_order": "none"}, "notes_on_the_results": {"notes": ["The line at 55 cm⁻¹ is 99% as strong as the strongest, so a small error could make them change places.", "In the vibration at 58 cm⁻¹, with the largest move of an atom taken as 0.1 Å, the first-order changes of length include −0.02 to +0.03 Å for Ba–O (2.52 to 2.63 Å long, and changing most at 2.63).", "For the three strongest lines, the sites with at least 15% of the kinetic energy are: Ba (81%) in the A1 line at 58 cm⁻¹; Ba (77%) in the A1 line at 55 cm⁻¹; O1 (84%) in the A1 line at 264 cm⁻¹. An element's sites are numbered in the structure's order.", "With a least direct gap of only 2.76 eV in r²SCAN, the Raman strengths are rough, and in our test a gap of 1.2 eV gave ZnO the wrong strongest line. They grow fast as a gap narrows, so any error in the gap shows in them, and a laser of 2.33 eV that is near the real gap, or above it, gives other strengths, by resonance.", "The lowest frequency is too near zero to tell whether the crystal would distort, since for such a vibration a real one under 20 cm⁻¹ can't be told from an imaginary one.", "The remaining notes are on the crystal's structure and ground state.", "The crystal lies 79 meV per atom above another structure of this formula, a measured one (COD 1540010) in space group P3_121."]}, "run_times": {"this_property": ["r²SCAN DFPT Γ-point phonons, permittivity and Born charges with their ground state (16 atoms, 72 k-points, further k-points of its own for the field's response): 82 s on 16 vCPUs (Intel Xeon).", "r²SCAN DFPT Raman tensors and χ⁽²⁾ with their ground state (16 atoms, 48 k-points, further k-points of its own for the field's response): 3.6 min on 16 vCPUs (Intel Xeon).", "Together these used 80 vCPU-minutes."]}}